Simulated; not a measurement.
{"material": "amorphous SiO₂/largely crystalline HfO₂ with an oxide layer of 75% Eu and 25% Pr", "family": "dipole layers between amorphous silica and largely crystalline hafnia", "design": {"dopant": "Eu", "codopant": "Pr", "share": 25}, "added_cations_1e14_per_cm2": {"Eu": 5.44, "Pr": 1.81}, "method": "Learned potentials made this structure. NEP89 quenched the two films, and PET-MAD relaxed them, and then, with every mass set to 25 u, melted the middle of the stack at 5000 K, held it at 3200 K for 4.5 ps, cooled it to 1400 K in 9 ps and then to 100 K, and relaxed it. r²SCAN in VASP at 420 eV (PAW, Γ point, dipole correction) then relaxed it for up to 12 steps, towards 0.12 eV/Å. Atoms tagged 0 stayed where the potentials put them, and those tagged 2 moved as one body. A threshold shift is the vacuum step of a blank, which is the same stack with a layer of HfO₂, less this stack's. The learned potential is poor for open 4f shells, so it melted Y in place of Eu, and only the DFT relaxation tells the two apart. There Eu is trivalent, with its 4f electrons held in the core, so their levels are left out of the gap. The learned potential is poor for open 4f shells, so it melted La in place of Pr, and only the DFT relaxation tells the two apart. There Pr is trivalent, with its 4f electrons held in the core, so their levels are left out of the gap. Our DFT code has no PAW file of Eu, Gd or Yb with 4f in the core, so VASP calculated these cells. The undoped ones are our DFT code's.", "check_against_measurements": "This method missed its check: for six elements, differences between mean shifts were 0.32 V off, where 0.25 was allowed and predicting no change gives 0.44. That supports a large change's direction, and not its size. The other quantities are unchecked. No measured shift was compared for Eu. No measured shift was compared for Pr.", "limits": "There is no silicon channel, gate metal or fixed charge, and the layer was put at the interface by hand. The potentials have no explicit long-range electrostatics. PET-MAD's energies favour large dipoles more than r²SCAN's do, so it probably exaggerates differences between layers. The slab's free faces can set its gap. The melt's height is fixed by an assumed volume for each oxide, which the added thickness mostly repeats.", "note": "This is one small glass. Its step scatters from glass to glass by 0.6 to 1.2 V, depending on the layer, so only the mean of many is a prediction. A state's shares are of its weight inside VASP's PAW spheres, and another division would give other shares.", "caution": "Some of these results are doubtful; see the notes after them.", "zero_of_the_shifts": "The blank only adds HfO₂ to HfO₂, which should shift nothing, yet its vacuum step lies 0.26 ± 0.05 V from that of the stack with no layer, for an unknown cause. So the zero of these shifts is unsure by about that much, and those from the blank were mostly more negative than the measured ones.", "threshold_shift_of_all_cells_V": {"mean": -0.383, "standard_error": 0.066, "cells": 128, "mean_from_the_stack_with_no_layer": -0.118}, "r2SCAN": {"vacuum_step_hafnia_less_silica_eV": -1.119, "slab_gap_eV": 4.006, "highest_filled_state_shares": {"Si": 0.0, "O": 0.93, "Hf": 0.03, "Eu": 0.03, "Pr": 0.01}, "lowest_empty_state_shares": {"Si": 0.0, "O": 0.14, "Hf": 0.84, "Eu": 0.0, "Pr": 0.01}, "threshold_shift_V": -0.722, "largest_force_left_eV_per_angstrom": 0.237, "dopants": {"Eu": {"effective_coordination_number": 5.77, "oxygen_bond_angstrom": 2.341, "share_of_its_oxygens_on_Si": 0.5, "share_of_its_oxygens_on_Hf": 0.61}, "Pr": {"effective_coordination_number": 4.52, "oxygen_bond_angstrom": 2.363, "share_of_its_oxygens_on_Si": 0.2, "share_of_its_oxygens_on_Hf": 0.9}}, "Si_O_Si_bridges": 42, "oxygens_on_one_Si": 12, "O_O_bonds": 0}, "structure_from_the_learned_potentials": {"cell_angstrom": [10.5, 10.5, 29.0], "elements": "Si O O O O Si Si O O O Si O Si O O Si Si O Si Si O O O O O O O Si O O Si O O O O O O O Si O Si Si O O Si O Si O O O O Si O O O O Si O O O Si O O Si O O Si O O Si Si Si O O O O Hf O O Hf Hf O O O O O Hf O O O O O Hf O O O Hf O O O O O O Hf O O Hf Hf Hf O O O O O Hf O O Hf Hf Hf O O Hf O O Hf O O O O Hf Hf O O Hf O Hf O Hf Hf O Hf Hf O O O Eu O O Eu Pr O O Eu O Pr O O O O Eu Eu Eu O", "tags": "11111010010010001101010101001101001111001001101010010010000111100101101111211121121112111212112221221111212212122111111222222121212211222212222211111111111111111111", "positions_angstrom": [[9.536, 5.605, 12.253], [6.996, 7.687, 14.392], [10.168, 10.324, 11.741], [8.362, 0.835, 10.384], [10.008, 6.543, 13.474], [1.683, 9.349, 5.814], [9.1, 7.109, 9.44], [3.358, 4.165, 8.41], [4.925, 0.256, 5.572], [8.718, 8.665, 9.894], [9.61, 0.079, 5.998], [5.833, 0.377, 8.039], [3.597, 1.548, 11.371], [0.012, 7.313, 8.69], [5.95, 8.423, 5.242], [5.747, 9.278, 8.308], [8.319, 2.398, 9.881], [5.605, 6.532, 11.706], [7.364, 8.308, 6.086], [7.316, 3.525, 12.341], [2.105, 6.207, 7.658], [0.18, 7.489, 15.787], [8.967, 1.576, 5.82], [1.662, 10.321, 17.891], [4.511, 8.769, 7.363], [5.432, 8.575, 9.756], [7.072, 8.589, 7.67], [4.584, 9.181, 5.769], [9.54, 3.48, 9.962], [2.389, 0.366, 11.74], [1.116, 0.447, 8.119], [4.878, 0.849, 12.022], [8.209, 4.13, 6.511], [3.106, 8.949, 5.091], [9.291, 8.997, 14.024], [0.927, 2.04, 13.775], [7.165, 3.148, 10.752], [7.946, 2.224, 13.076], [8.014, 2.541, 6.742], [8.266, 6.064, 8.411], [7.673, 9.014, 13.754], [0.682, 6.831, 7.286], [0.907, 7.991, 6.208], [0.864, 2.171, 10.884], [8.698, 9.87, 10.976], [1.533, 2.036, 8.104], [0.475, 3.736, 10.661], [8.243, 2.182, 8.314], [1.445, 4.764, 9.868], [2.145, 10.183, 7.126], [6.48, 2.259, 6.335], [0.951, 0.575, 11.02], [10.131, 0.107, 7.556], [10.202, 5.732, 6.63], [8.111, 4.923, 12.627], [7.892, 6.78, 5.917], [8.597, 5.654, 6.861], [3.987, 2.076, 7.144], [8.492, 9.428, 5.679], [3.807, 8.317, 11.875], [4.643, 7.468, 10.792], [3.637, 6.486, 9.831], [9.317, 6.396, 10.87], [5.31, 1.259, 6.776], [0.48, 10.253, 5.12], [3.548, 1.885, 9.778], [3.064, 2.584, 8.342], [1.104, 10.353, 9.6], [3.488, 1.39, 14.342], [2.675, 5.5, 8.977], [2.452, 2.613, 13.797], [0.016, 7.916, 14.214], [8.585, 5.913, 17.97], [9.0, 3.177, 19.353], [2.025, 9.391, 22.095], [5.852, 6.98, 17.443], [8.893, 1.207, 19.72], [3.642, 1.683, 18.486], [9.024, 9.391, 22.094], [2.078, 0.747, 19.58], [0.032, 9.02, 17.28], [3.775, 9.065, 23.908], [5.403, 9.744, 17.8], [8.468, 8.711, 16.828], [3.825, 5.387, 20.211], [2.021, 1.419, 21.894], [8.852, 6.888, 19.786], [3.687, 9.59, 15.715], [4.217, 7.721, 19.312], [5.524, 4.14, 22.094], [7.365, 5.412, 20.347], [9.025, 4.143, 22.097], [4.105, 8.036, 16.926], [7.169, 0.106, 20.259], [3.774, 1.372, 23.848], [0.273, 6.624, 23.858], [3.776, 0.004, 22.377], [10.299, 3.855, 16.923], [7.274, 6.623, 23.853], [2.025, 4.143, 22.092], [0.963, 2.294, 18.874], [10.328, 8.013, 19.035], [3.862, 10.38, 20.298], [5.554, 9.281, 19.711], [0.277, 3.813, 23.907], [7.036, 7.857, 19.695], [5.524, 7.919, 23.484], [0.273, 0.006, 22.378], [7.568, 6.9, 16.49], [7.273, 3.814, 23.909], [7.216, 1.79, 18.337], [0.273, 9.067, 23.907], [9.022, 1.42, 21.897], [2.293, 7.537, 17.646], [5.684, 6.062, 19.432], [9.475, 0.308, 18.023], [3.993, 6.724, 15.396], [0.213, 4.096, 18.831], [3.671, 1.006, 16.524], [9.024, 7.92, 23.484], [9.025, 6.671, 21.9], [3.776, 6.623, 23.856], [5.524, 2.668, 23.483], [5.522, 1.418, 21.897], [0.274, 1.373, 23.85], [2.276, 6.579, 19.525], [7.272, 9.064, 23.908], [0.19, 10.476, 15.732], [5.522, 6.666, 21.9], [2.692, 4.076, 14.444], [9.024, 2.668, 23.483], [2.023, 7.92, 23.488], [7.188, 5.184, 15.572], [0.208, 0.241, 20.33], [0.275, 5.258, 22.385], [5.525, 9.39, 22.092], [3.775, 5.257, 22.382], [7.275, 1.372, 23.854], [0.286, 1.654, 16.857], [7.275, 5.255, 22.382], [2.023, 6.671, 21.903], [2.024, 2.668, 23.48], [7.276, 0.006, 22.38], [3.774, 3.814, 23.908], [5.894, 3.751, 13.104], [1.355, 8.495, 13.623], [7.844, 3.693, 17.178], [1.956, 5.083, 18.284], [5.539, 1.597, 16.078], [7.367, 0.241, 16.806], [5.433, 2.487, 19.597], [2.093, 2.194, 16.333], [3.069, 2.81, 12.249], [3.162, 9.532, 13.429], [8.824, 1.909, 15.931], [1.853, 5.478, 15.93], [0.249, 5.634, 20.211], [0.166, 4.456, 12.089], [5.91, 4.363, 18.403], [7.68, 9.382, 12.153], [5.644, 5.89, 13.78], [9.593, 0.987, 14.008], [5.778, 1.633, 13.875], [7.167, 10.364, 14.503]]}, "structure_after_r2SCAN": {"cell_angstrom": [10.5, 10.5, 29.0], "elements": "Si O O O O Si Si O O O Si O Si O O Si Si O Si Si O O O O O O O Si O O Si O O O O O O O Si O Si Si O O Si O Si O O O O Si O O O O Si O O O Si O O Si O O Si O O Si Si Si O O O O Hf O O Hf Hf O O O O O Hf O O O O O Hf O O O Hf O O O O O O Hf O O Hf Hf Hf O O O O O Hf O O Hf Hf Hf O O Hf O O Hf O O O O Hf Hf O O Hf O Hf O Hf Hf O Hf Hf O O O Eu O O Eu Pr O O Eu O Pr O O O O Eu Eu Eu O", "tags": "11111010010010001101010101001101001111001001101010010010000111100101101111211121121112111212112221221111212212122111111222222121212211222212222211111111111111111111", "positions_angstrom": [[9.593, 5.728, 12.236], [7.052, 7.965, 14.318], [10.154, 10.329, 11.635], [8.308, 0.918, 10.396], [10.115, 6.65, 13.448], [1.683, 9.349, 5.814], [9.084, 7.152, 9.415], [3.358, 4.165, 8.41], [4.925, 0.256, 5.572], [8.697, 8.732, 9.788], [9.61, 0.079, 5.998], [5.833, 0.377, 8.039], [3.552, 1.599, 11.39], [0.012, 7.313, 8.69], [5.95, 8.423, 5.242], [5.747, 9.278, 8.308], [8.296, 2.473, 9.864], [5.912, 6.344, 11.334], [7.364, 8.308, 6.086], [7.328, 3.767, 12.191], [2.105, 6.207, 7.658], [0.526, 7.763, 15.606], [8.967, 1.576, 5.82], [2.096, 10.65, 17.589], [4.511, 8.769, 7.363], [5.424, 8.596, 9.755], [7.072, 8.589, 7.67], [4.584, 9.181, 5.769], [9.552, 3.514, 9.936], [2.365, 0.405, 11.781], [1.116, 0.447, 8.119], [4.825, 0.831, 11.988], [8.209, 4.13, 6.511], [3.106, 8.949, 5.091], [9.448, 9.118, 13.881], [1.071, 2.539, 14.085], [7.131, 3.318, 10.619], [8.059, 2.482, 12.864], [8.014, 2.541, 6.742], [8.266, 6.064, 8.411], [7.836, 9.208, 13.658], [0.682, 6.831, 7.286], [0.907, 7.991, 6.208], [0.778, 2.165, 10.981], [8.684, 9.924, 10.881], [1.533, 2.036, 8.104], [0.468, 3.756, 10.673], [8.243, 2.182, 8.314], [1.454, 4.75, 9.862], [2.145, 10.183, 7.126], [6.48, 2.259, 6.335], [0.962, 0.562, 10.994], [10.131, 0.107, 7.556], [10.202, 5.732, 6.63], [8.132, 5.128, 12.554], [7.892, 6.78, 5.917], [8.597, 5.654, 6.861], [3.987, 2.076, 7.144], [8.492, 9.428, 5.679], [4.196, 7.983, 12.093], [4.811, 7.341, 10.713], [3.638, 6.494, 9.826], [9.394, 6.528, 10.86], [5.31, 1.259, 6.776], [0.48, 10.253, 5.12], [3.503, 1.894, 9.789], [3.064, 2.584, 8.342], [1.177, 10.348, 9.587], [3.652, 1.647, 14.302], [2.675, 5.5, 8.977], [2.658, 2.932, 13.868], [0.197, 8.07, 14.033], [8.872, 6.227, 17.702], [9.376, 3.49, 19.144], [2.404, 9.69, 21.814], [6.097, 7.261, 17.231], [9.28, 1.525, 19.455], [3.934, 2.047, 18.333], [9.402, 9.69, 21.813], [2.413, 1.04, 19.327], [0.313, 9.338, 17.047], [4.154, 9.364, 23.627], [5.685, 10.017, 17.628], [8.782, 8.954, 16.595], [4.194, 5.649, 19.979], [2.399, 1.717, 21.613], [9.178, 7.169, 19.507], [4.011, 9.874, 15.57], [4.547, 8.009, 19.128], [5.903, 4.438, 21.813], [7.719, 5.696, 20.088], [9.404, 4.442, 21.816], [4.37, 8.352, 16.817], [7.571, 0.344, 19.993], [4.152, 1.671, 23.567], [0.652, 6.923, 23.578], [4.154, 0.303, 22.096], [10.644, 4.186, 16.677], [7.653, 6.922, 23.572], [2.404, 4.442, 21.811], [1.246, 2.534, 18.59], [10.58, 8.364, 18.791], [4.218, 10.68, 20.046], [5.902, 9.556, 19.519], [0.656, 4.112, 23.626], [7.37, 8.131, 19.43], [5.902, 8.217, 23.203], [0.652, 0.305, 22.097], [7.788, 7.173, 16.253], [7.652, 4.112, 23.628], [7.555, 2.108, 18.203], [0.652, 9.365, 23.626], [9.4, 1.718, 21.616], [2.565, 7.82, 17.522], [6.026, 6.364, 19.203], [9.852, 0.64, 17.744], [4.116, 7.103, 15.252], [0.582, 4.354, 18.574], [3.924, 1.29, 16.412], [9.402, 8.218, 23.204], [9.404, 6.969, 21.619], [4.154, 6.922, 23.575], [5.902, 2.966, 23.202], [5.9, 1.717, 21.616], [0.652, 1.672, 23.569], [2.625, 6.812, 19.322], [7.651, 9.363, 23.627], [0.51, 10.732, 15.466], [5.9, 6.965, 21.619], [3.13, 4.439, 14.266], [9.403, 2.966, 23.202], [2.402, 8.219, 23.207], [7.381, 5.479, 15.367], [0.577, 0.515, 20.069], [0.653, 5.557, 22.104], [5.904, 9.688, 21.811], [4.154, 5.555, 22.102], [7.654, 1.671, 23.574], [0.647, 2.001, 16.475], [7.653, 5.554, 22.101], [2.402, 6.969, 21.622], [2.403, 2.967, 23.199], [7.654, 0.305, 22.1], [4.153, 4.113, 23.627], [5.92, 3.919, 12.974], [1.484, 8.588, 13.289], [8.145, 4.004, 16.952], [2.338, 5.312, 18.077], [5.789, 1.861, 15.965], [7.652, 0.497, 16.664], [5.745, 2.818, 19.392], [2.482, 2.64, 16.205], [3.034, 2.893, 12.213], [3.408, 9.53, 13.377], [9.1, 2.203, 15.716], [2.15, 5.803, 15.794], [0.625, 5.925, 19.935], [0.159, 4.515, 12.074], [6.207, 4.681, 18.188], [7.685, 9.416, 12.052], [5.604, 6.121, 13.564], [9.757, 1.302, 13.792], [5.915, 1.79, 13.739], [7.447, 10.627, 14.34]]}, "notes_on_the_results": {"known_limit": "Where our DFT code holds a lanthanide's 4f shell in the core, it uses pslibrary's PAW files with an added f projector. That projector was set by agreement with VASP, so a repeat in VASP isn't wholly independent. "}, "run_times": ["melt and quench of 2 cells with the learned potential PET-MAD, 64 runs (164 atoms): 2,054 to 5,279 s each on 4 vCPUs (AMD EPYC, Intel Xeon).", "r²SCAN relaxation in VASP, 128 runs (164 atoms): 1,186 to 5,922 s each on 16 vCPUs (AMD EPYC, Intel Xeon).", "HSE06 single point in VASP, 4 runs (164 atoms): 1,214 to 2,394 s each on 16 vCPUs (AMD EPYC)."]}